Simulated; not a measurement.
{"material": "amorphous Zr₀.₇Al₀.₃O₁.₈₅ on Ge", "family": "amorphous insulators on silicon, germanium and other cubic channels", "design": {"channel": "Ge", "host": "Zr", "guest": "Al", "share": 0.3, "nitrogen": 0}, "what": "one periodic stack of amorphous Zr₀.₇Al₀.₃O₁.₈₅ and Ge(001), with two interfaces", "formula": "Al14Zr32Ge88O101", "method": "A stack is periodic, with two abrupt interfaces on Ge(001), and has no native oxide, interlayer, hydrogen or fixed charge. The insulator has just enough extra anions to take the electrons of the faces' cut bonds. The insulator was melted and quenched between the faces by the learned potential PET-MAD, with every mass set to 25 u, under restraints that keep the channel whole, its back bonds free of anions, the anions apart and the film unpolarised. Then r²SCAN relaxed it for up to about eight steps at one k-point, with the channel's inner planes held, and lined up the two sides by the potentials at their atoms. The insulator's edges are medians over 6 cells of the glass alone, which PET-MAD quenched and r²SCAN relaxed. They are from PBE0 with 1/ε∞ of exact exchange, in one snapshot of PET-MAD's zero-point and 300 K vibrations. The channel's edges are HSE06's at r²SCAN's lattice, with the valence edge raised as spin–orbit coupling raises r²SCAN's. The code is our DFT code, but for the channel's lattice and spin–orbit shift and the glass's ε∞, which are VASP's.", "check_against_measurements": {"summary": "This method failed its check, against internal photoemission from one group on 12 channels and photoemission from seven groups on silicon. Between channels, a change in the insulator's conduction edge over the channel's valence edge was 0.68 eV off (root mean square), where 0.5 was allowed and predicting no change gives 0.70. A change of insulator was 0.69 eV off for electrons, against 0.64, and 0.87 for holes, against 0.92. Without silica, both were about twice as far off as predicting no change. Against internal photoemission, the conduction edges of insulators other than silica lay 0.5 eV too low on silicon, on average, and 0.5 eV too high on germanium. Barriers for holes were 0.7 eV too high on average, and Al₂O₃'s and HfO₂'s on silicon 0.9 to 2.3 eV too high. Nine of the alloy channels weren't compared, SiGe among them. The channel's gap, which the barrier for electrons subtracts, is unchecked, as are the density, the permittivity and the bonds.", "properties": {}}, "caveats": ["The potential feels no long-range field, and it sets where the ions near the interface end up, and so the interface's dipole. Melting eight pairs again in r²SCAN moved their mean barriers by up to 0.7 eV, and the standard errors leave that out.", "A stack has a gap if r²SCAN gives it over 0.3 eV at its one k-point. The others are averaged in, and the mean is unsound if they are the majority.", "By our own rule, a cell is partly crystallised if its cations' strongest Bragg peak is over half a perfect crystal's. Glassy ones have 0.15 to 0.4 of it, and some lie between.", "The hybrid's gaps of these glasses can miss those of real films by about 2 eV either way. Silica's is 9.9 eV against a measured 8.9 (Afanas'ev and Stesmans, 2000)."], "this_stack": {"electron_barrier_ev": 2.614, "hole_barrier_ev": 2.796, "r2scan_gap_at_one_k_point_ev": 0.603}, "mean_of_all_stacks": {"electron_barrier_ev": 2.388, "hole_barrier_ev": 3.024, "percent_with_a_gap": 100.0}, "partly_crystallised": false, "strongest_bragg_peak_of_the_cations": 0.201, "mean_atom_of_the_channel_faces": {"bonds_to_insulator_anions": 2.062, "bonds_to_insulator_cations": 0.0, "bonds_along_the_face": 0.0, "share_with_under_four_bonds": 0.062}, "largest_force_left_ev_angstrom": 0.094, "quench_ps": 13.8, "structure_from_learned_potential": {"lattice_angstrom": [[11.361, 0.0, 0.0], [0.0, 11.361, 0.0], [0.0, 0.0, 31.682]], "sites_fractional": [["Ge", 0.9773, 0.9796, 0.4483], ["Ge", 0.2631, 0.2668, 0.4633], ["Ge", 0.0353, 0.511, 0.4515], ["Ge", 0.2318, 0.7343, 0.4554], ["Ge", 0.5192, 0.0256, 0.4476], ["Ge", 0.7481, 0.2236, 0.4521], ["Ge", 0.4854, 0.4723, 0.4493], ["Ge", 0.7566, 0.7747, 0.4486], ["Ge", 0.1413, 0.3706, 0.405], ["Ge", 0.3668, 0.1342, 0.4075], ["Ge", 0.1274, 0.8721, 0.4066], ["Ge", 0.3752, 0.625, 0.4078], ["Ge", 0.6326, 0.3675, 0.4061], ["Ge", 0.8777, 0.1217, 0.4012], ["Ge", 0.6244, 0.8826, 0.4014], ["Ge", 0.8758, 0.6205, 0.4098], ["Ge", 0.0043, 0.2541, 0.3604], ["Ge", 0.2511, 0.0009, 0.3616], ["Ge", 0.9983, 0.7478, 0.3616], ["Ge", 0.2535, 0.5037, 0.3595], ["Ge", 0.5005, 0.248, 0.3605], ["Ge", 0.7512, 0.0019, 0.3569], ["Ge", 0.4986, 0.7497, 0.3608], ["Ge", 0.7519, 0.5002, 0.3617], ["Ge", 0.125, 0.125, 0.3138], ["Ge", 0.375, 0.375, 0.3138], ["Ge", 0.125, 0.625, 0.3138], ["Ge", 0.375, 0.875, 0.3138], ["Ge", 0.625, 0.125, 0.3138], ["Ge", 0.875, 0.375, 0.3138], ["Ge", 0.625, 0.625, 0.3138], ["Ge", 0.875, 0.875, 0.3138], ["Ge", 0.0, 0.0, 0.2689], ["Ge", 0.25, 0.25, 0.2689], ["Ge", 0.0, 0.5, 0.2689], ["Ge", 0.25, 0.75, 0.2689], ["Ge", 0.5, 0.0, 0.2689], ["Ge", 0.75, 0.25, 0.2689], ["Ge", 0.5, 0.5, 0.2689], ["Ge", 0.75, 0.75, 0.2689], ["Ge", 0.125, 0.375, 0.2241], ["Ge", 0.375, 0.125, 0.2241], ["Ge", 0.125, 0.875, 0.2241], ["Ge", 0.375, 0.625, 0.2241], ["Ge", 0.625, 0.375, 0.2241], ["Ge", 0.875, 0.125, 0.2241], ["Ge", 0.625, 0.875, 0.2241], ["Ge", 0.875, 0.625, 0.2241], ["Ge", 0.0, 0.25, 0.1793], ["Ge", 0.25, 0.0, 0.1793], ["Ge", 0.0, 0.75, 0.1793], ["Ge", 0.25, 0.5, 0.1793], ["Ge", 0.5, 0.25, 0.1793], ["Ge", 0.75, 0.0, 0.1793], ["Ge", 0.5, 0.75, 0.1793], ["Ge", 0.75, 0.5, 0.1793], ["Ge", 0.125, 0.125, 0.1345], ["Ge", 0.375, 0.375, 0.1345], ["Ge", 0.125, 0.625, 0.1345], ["Ge", 0.375, 0.875, 0.1345], ["Ge", 0.625, 0.125, 0.1345], ["Ge", 0.875, 0.375, 0.1345], ["Ge", 0.625, 0.625, 0.1345], ["Ge", 0.875, 0.875, 0.1345], ["Ge", 0.9962, 0.0012, 0.0914], ["Ge", 0.263, 0.243, 0.0895], ["Ge", 0.0093, 0.4943, 0.0872], ["Ge", 0.2612, 0.7364, 0.0944], ["Ge", 0.511, 0.9963, 0.087], ["Ge", 0.7518, 0.2484, 0.0894], ["Ge", 0.5117, 0.4935, 0.0884], ["Ge", 0.756, 0.7425, 0.0857], ["Ge", 0.1465, 0.3676, 0.0438], ["Ge", 0.4055, 0.1419, 0.0426], ["Ge", 0.1338, 0.8688, 0.0589], ["Ge", 0.3836, 0.6188, 0.0467], ["Ge", 0.6391, 0.3717, 0.041], ["Ge", 0.874, 0.1236, 0.0446], ["Ge", 0.6312, 0.8651, 0.0384], ["Ge", 0.8935, 0.623, 0.0396], ["Ge", 0.0118, 0.2408, 0.001], ["Ge", 0.2639, 0.9964, 0.0209], ["Ge", 0.0569, 0.737, 0.0051], ["Ge", 0.2774, 0.4913, 0.9953], ["Ge", 0.5136, 0.2834, 0.9832], ["Ge", 0.755, 0.0012, 0.9956], ["Ge", 0.4566, 0.7741, 0.9991], ["Ge", 0.8015, 0.4663, 0.9969], ["Zr", 0.0577, 0.9785, 0.5918], ["O", 0.7472, 0.85, 0.7508], ["O", 0.4156, 0.7123, 0.9501], ["Zr", 0.4762, 0.0572, 0.7832], ["Zr", 0.3023, 0.7443, 0.6926], ["Zr", 0.1383, 0.2391, 0.6471], ["O", 0.9468, 0.1596, 0.8319], ["Zr", 0.6148, 0.0292, 0.6687], ["Al", 0.2716, 0.9742, 0.8591], ["O", 0.0347, 0.8264, 0.5636], ["O", 0.9719, 0.9692, 0.8848], ["Zr", 0.4013, 0.2911, 0.6659], ["O", 0.806, 0.9879, 0.8263], ["O", 0.4083, 0.789, 0.7378], ["Zr", 0.1697, 0.8947, 0.7764], ["O", 0.4797, 0.62, 0.5744], ["Zr", 0.3816, 0.0155, 0.6149], ["O", 0.7908, 0.7558, 0.9339], ["Al", 0.8762, 0.4381, 0.8236], ["O", 0.7682, 0.3241, 0.8164], ["Zr", 0.3735, 0.3684, 0.8038], ["O", 0.4931, 0.9657, 0.4973], ["Al", 0.8928, 0.3885, 0.6945], ["Zr", 0.34, 0.5492, 0.6027], ["O", 0.8094, 0.4542, 0.6527], ["Zr", 0.07, 0.4293, 0.557], ["Al", 0.8653, 0.1294, 0.7075], ["O", 0.2296, 0.5814, 0.7253], ["O", 0.5881, 0.0205, 0.7353], ["O", 0.1632, 0.6455, 0.6537], ["O", 0.0312, 0.2034, 0.9456], ["Zr", 0.5721, 0.7385, 0.7569], ["O", 0.237, 0.9625, 0.5771], ["O", 0.1615, 0.3297, 0.88], ["O", 0.1668, 0.8538, 0.7133], ["Al", 0.1599, 0.5153, 0.6821], ["O", 0.0226, 0.8631, 0.6464], ["O", 0.7621, 0.3855, 0.727], ["Al", 0.873, 0.0996, 0.5263], ["Zr", 0.849, 0.8114, 0.6852], ["O", 0.6342, 0.9442, 0.8909], ["O", 0.7235, 0.1815, 0.8808], ["O", 0.923, 0.715, 0.7308], ["O", 0.4224, 0.4127, 0.9729], ["O", 0.9844, 0.5476, 0.5918], ["O", 0.6877, 0.6755, 0.8023], ["Al", 0.7125, 0.9928, 0.7755], ["O", 0.385, 0.5083, 0.8568], ["O", 0.5629, 0.0172, 0.603], ["Zr", 0.5819, 0.1141, 0.9114], ["O", 0.3752, 0.3788, 0.4705], ["O", 0.9245, 0.5791, 0.8027], ["O", 0.8028, 0.1267, 0.7596], ["O", 0.4773, 0.4259, 0.635], ["Zr", 0.0568, 0.007, 0.9395], ["O", 0.613, 0.6103, 0.7176], ["O", 0.5398, 0.3428, 0.7078], ["Zr", 0.7201, 0.3639, 0.8969], ["O", 0.4094, 0.6525, 0.6534], ["Al", 0.9775, 0.0053, 0.8304], ["O", 0.8766, 0.8658, 0.4625], ["O", 0.6692, 0.8514, 0.666], ["Zr", 0.6327, 0.4791, 0.6769], ["O", 0.2377, 0.6998, 0.5827], ["O", 0.9974, 0.0491, 0.4962], ["O", 0.9122, 0.9801, 0.6992], ["O", 0.3114, 0.0271, 0.7649], ["O", 0.3944, 0.8852, 0.6568], ["O", 0.7493, 0.0096, 0.5321], ["Al", 0.2255, 0.1465, 0.7451], ["O", 0.0103, 0.3832, 0.7978], ["O", 0.2241, 0.2529, 0.7862], ["O", 0.9601, 0.2461, 0.6895], ["O", 0.1833, 0.6529, 0.9862], ["O", 0.6536, 0.7804, 0.5754], ["O", 0.1481, 0.0429, 0.8322], ["Zr", 0.6318, 0.6247, 0.5378], ["O", 0.5642, 0.5264, 0.4919], ["O", 0.4648, 0.123, 0.6663], ["O", 0.866, 0.7589, 0.8582], ["O", 0.239, 0.4123, 0.6523], ["O", 0.0069, 0.57, 0.9249], ["O", 0.1481, 0.0599, 0.991], ["Zr", 0.8548, 0.6233, 0.9019], ["O", 0.9417, 0.091, 0.5757], ["O", 0.9299, 0.3751, 0.9813], ["O", 0.2998, 0.1926, 0.6197], ["O", 0.8768, 0.6967, 0.6372], ["Al", 0.787, 0.1626, 0.8243], ["O", 0.4288, 0.0086, 0.861], ["O", 0.5142, 0.7297, 0.8675], ["O", 0.6471, 0.2761, 0.9488], ["O", 0.6184, 0.1405, 0.4615], ["Zr", 0.0878, 0.5452, 0.7686], ["O", 0.4576, 0.639, 0.795], ["O", 0.3827, 0.2743, 0.8548], ["O", 0.2277, 0.491, 0.8031], ["O", 0.676, 0.7604, 0.4959], ["Zr", 0.3749, 0.3837, 0.9039], ["O", 0.2908, 0.8507, 0.8251], ["Zr", 0.5696, 0.5749, 0.8424], ["Zr", 0.0959, 0.2559, 0.8282], ["Al", 0.0699, 0.966, 0.6908], ["Al", 0.2915, 0.8224, 0.5545], ["O", 0.9973, 0.8858, 0.7953], ["Zr", 0.297, 0.6593, 0.8263], ["Zr", 0.8073, 0.8943, 0.8948], ["O", 0.8206, 0.2284, 0.5002], ["O", 0.7497, 0.5239, 0.8602], ["Zr", 0.0518, 0.7081, 0.6083], ["O", 0.5509, 0.4221, 0.7985], ["Zr", 0.608, 0.9298, 0.5441], ["O", 0.0694, 0.8308, 0.959], ["O", 0.4338, 0.8575, 0.5755], ["O", 0.9167, 0.3893, 0.8786], ["O", 0.7412, 0.1363, 0.6743], ["O", 0.6552, 0.6108, 0.6333], ["Zr", 0.859, 0.7474, 0.7901], ["O", 0.2543, 0.2373, 0.7023], ["O", 0.2252, 0.4473, 0.9435], ["Zr", 0.2476, 0.7676, 0.9363], ["O", 0.6338, 0.1362, 0.8057], ["O", 0.1023, 0.0544, 0.739], ["O", 0.3386, 0.8847, 0.9892], ["O", 0.2368, 0.4613, 0.5625], ["O", 0.118, 0.0627, 0.6499], ["O", 0.284, 0.8017, 0.5003], ["O", 0.8654, 0.9809, 0.9552], ["O", 0.1501, 0.7055, 0.7902], ["O", 0.0269, 0.471, 0.708], ["O", 0.2328, 0.6825, 0.8851], ["O", 0.7646, 0.4963, 0.9432], ["O", 0.1291, 0.6249, 0.4723], ["O", 0.5734, 0.9032, 0.8032], ["O", 0.4404, 0.2141, 0.9348], ["Zr", 0.0473, 0.3997, 0.9226], ["Al", 0.5286, 0.879, 0.8561], ["Zr", 0.6367, 0.2995, 0.7639], ["O", 0.2165, 0.9428, 0.9105], ["Zr", 0.5398, 0.7547, 0.6239], ["O", 0.5589, 0.4258, 0.8905], ["O", 0.7637, 0.5451, 0.5614], ["O", 0.6294, 0.0527, 0.9673], ["Al", 0.8111, 0.5695, 0.6134], ["O", 0.0582, 0.2981, 0.5971], ["O", 0.005, 0.4353, 0.4982], ["O", 0.454, 0.2302, 0.7703]]}, "structure_after_r2scan": {"lattice_angstrom": [[11.361, 0.0, 0.0], [0.0, 11.361, 0.0], [0.0, 0.0, 31.682]], "sites_fractional": [["Ge", 0.9704, 0.98, 0.4503], ["Ge", 0.2579, 0.2604, 0.4646], ["Ge", 0.0315, 0.512, 0.4485], ["Ge", 0.2297, 0.736, 0.4524], ["Ge", 0.5112, 0.0243, 0.4458], ["Ge", 0.7401, 0.2274, 0.4496], ["Ge", 0.4796, 0.4713, 0.4481], ["Ge", 0.7581, 0.7671, 0.4449], ["Ge", 0.1382, 0.3639, 0.4041], ["Ge", 0.3595, 0.1352, 0.4049], ["Ge", 0.1232, 0.8769, 0.4064], ["Ge", 0.3729, 0.6249, 0.4066], ["Ge", 0.6293, 0.372, 0.4045], ["Ge", 0.8753, 0.1224, 0.4015], ["Ge", 0.6207, 0.8795, 0.4007], ["Ge", 0.877, 0.62, 0.4052], ["Ge", 0.0019, 0.2519, 0.3593], ["Ge", 0.2489, 0.9998, 0.36], ["Ge", 0.9996, 0.7501, 0.3607], ["Ge", 0.2502, 0.5001, 0.3598], ["Ge", 0.499, 0.2475, 0.3604], ["Ge", 0.7493, 0.0007, 0.3577], ["Ge", 0.4966, 0.7477, 0.3595], ["Ge", 0.7509, 0.4993, 0.3596], ["Ge", 0.125, 0.125, 0.3138], ["Ge", 0.375, 0.375, 0.3138], ["Ge", 0.125, 0.625, 0.3138], ["Ge", 0.375, 0.875, 0.3138], ["Ge", 0.625, 0.125, 0.3138], ["Ge", 0.875, 0.375, 0.3138], ["Ge", 0.625, 0.625, 0.3138], ["Ge", 0.875, 0.875, 0.3138], ["Ge", 0.0, 0.0, 0.2689], ["Ge", 0.25, 0.25, 0.2689], ["Ge", 0.0, 0.5, 0.2689], ["Ge", 0.25, 0.75, 0.2689], ["Ge", 0.5, 0.0, 0.2689], ["Ge", 0.75, 0.25, 0.2689], ["Ge", 0.5, 0.5, 0.2689], ["Ge", 0.75, 0.75, 0.2689], ["Ge", 0.125, 0.375, 0.2241], ["Ge", 0.375, 0.125, 0.2241], ["Ge", 0.125, 0.875, 0.2241], ["Ge", 0.375, 0.625, 0.2241], ["Ge", 0.625, 0.375, 0.2241], ["Ge", 0.875, 0.125, 0.2241], ["Ge", 0.625, 0.875, 0.2241], ["Ge", 0.875, 0.625, 0.2241], ["Ge", 0.0, 0.25, 0.1793], ["Ge", 0.25, 0.0, 0.1793], ["Ge", 0.0, 0.75, 0.1793], ["Ge", 0.25, 0.5, 0.1793], ["Ge", 0.5, 0.25, 0.1793], ["Ge", 0.75, 0.0, 0.1793], ["Ge", 0.5, 0.75, 0.1793], ["Ge", 0.75, 0.5, 0.1793], ["Ge", 0.125, 0.125, 0.1345], ["Ge", 0.375, 0.375, 0.1345], ["Ge", 0.125, 0.625, 0.1345], ["Ge", 0.375, 0.875, 0.1345], ["Ge", 0.625, 0.125, 0.1345], ["Ge", 0.875, 0.375, 0.1345], ["Ge", 0.625, 0.625, 0.1345], ["Ge", 0.875, 0.875, 0.1345], ["Ge", 0.9929, 0.0045, 0.0917], ["Ge", 0.2558, 0.2484, 0.0889], ["Ge", 0.0034, 0.4979, 0.0873], ["Ge", 0.2548, 0.7425, 0.0938], ["Ge", 0.5047, 0.0009, 0.0863], ["Ge", 0.7458, 0.2529, 0.0894], ["Ge", 0.5041, 0.5014, 0.0883], ["Ge", 0.7485, 0.7476, 0.0859], ["Ge", 0.132, 0.3695, 0.0424], ["Ge", 0.3934, 0.1443, 0.0413], ["Ge", 0.1288, 0.8749, 0.0571], ["Ge", 0.3688, 0.6211, 0.045], ["Ge", 0.6277, 0.3776, 0.0413], ["Ge", 0.8667, 0.125, 0.0449], ["Ge", 0.6181, 0.8645, 0.037], ["Ge", 0.884, 0.6282, 0.0399], ["Ge", 0.9918, 0.2485, 0.9999], ["Ge", 0.2529, 0.0018, 0.0166], ["Ge", 0.0436, 0.7445, 0.0051], ["Ge", 0.2515, 0.4984, 0.9947], ["Ge", 0.4895, 0.2967, 0.9862], ["Ge", 0.7432, 0.0045, 0.9978], ["Ge", 0.4378, 0.7735, 0.9958], ["Ge", 0.785, 0.4758, 0.9977], ["Zr", 0.0375, 0.9873, 0.5829], ["O", 0.712, 0.8546, 0.749], ["O", 0.3909, 0.71, 0.9476], ["Zr", 0.4389, 0.0645, 0.7826], ["Zr", 0.2641, 0.7624, 0.6874], ["Zr", 0.1, 0.248, 0.647], ["O", 0.9071, 0.1685, 0.8307], ["Zr", 0.5831, 0.0423, 0.669], ["Al", 0.2325, 0.9786, 0.8537], ["O", 0.0035, 0.8339, 0.5564], ["O", 0.9407, 0.976, 0.8837], ["Zr", 0.3647, 0.3037, 0.6645], ["O", 0.7667, 0.999, 0.8284], ["O", 0.3789, 0.7977, 0.731], ["Zr", 0.1218, 0.9, 0.7738], ["O", 0.4553, 0.6276, 0.5722], ["Zr", 0.343, 0.035, 0.6141], ["O", 0.7613, 0.7688, 0.9342], ["Al", 0.8433, 0.4436, 0.823], ["O", 0.7322, 0.3348, 0.8143], ["Zr", 0.3348, 0.3746, 0.8047], ["O", 0.4772, 0.9754, 0.4965], ["Al", 0.859, 0.3897, 0.6935], ["Zr", 0.3098, 0.567, 0.6019], ["O", 0.7816, 0.4604, 0.6516], ["Zr", 0.0405, 0.4368, 0.5563], ["Al", 0.8427, 0.1218, 0.7048], ["O", 0.1835, 0.5985, 0.7222], ["O", 0.5522, 0.0263, 0.7339], ["O", 0.1524, 0.6397, 0.6448], ["O", 0.0086, 0.2089, 0.945], ["Zr", 0.5355, 0.7492, 0.7548], ["O", 0.2169, 0.9804, 0.5676], ["O", 0.1196, 0.3401, 0.8756], ["O", 0.1193, 0.8499, 0.7128], ["Al", 0.1262, 0.5231, 0.6792], ["O", 0.0361, 0.8697, 0.6364], ["O", 0.7263, 0.3918, 0.7249], ["Al", 0.8481, 0.1029, 0.5258], ["Zr", 0.8054, 0.8095, 0.6867], ["O", 0.598, 0.9636, 0.8919], ["O", 0.6895, 0.199, 0.8804], ["O", 0.8838, 0.7108, 0.7311], ["O", 0.399, 0.425, 0.9739], ["O", 0.9574, 0.5566, 0.5918], ["O", 0.6511, 0.6772, 0.7997], ["Al", 0.6796, 0.001, 0.774], ["O", 0.3491, 0.5174, 0.855], ["O", 0.5328, 0.036, 0.6033], ["Zr", 0.5622, 0.1301, 0.9179], ["O", 0.371, 0.37, 0.4632], ["O", 0.8882, 0.5845, 0.8036], ["O", 0.785, 0.1102, 0.756], ["O", 0.4427, 0.4457, 0.636], ["Zr", 0.0325, 0.0118, 0.9381], ["O", 0.5818, 0.6239, 0.7141], ["O", 0.5048, 0.3556, 0.7073], ["Zr", 0.6905, 0.3799, 0.8981], ["O", 0.384, 0.6814, 0.6491], ["Al", 0.9357, 0.0136, 0.8292], ["O", 0.8712, 0.8636, 0.46], ["O", 0.6318, 0.8605, 0.6634], ["Zr", 0.6032, 0.4867, 0.676], ["O", 0.213, 0.7187, 0.577], ["O", 0.9799, 0.0481, 0.4994], ["O", 0.8867, 0.9698, 0.6899], ["O", 0.276, 0.0313, 0.763], ["O", 0.3064, 0.9186, 0.6567], ["O", 0.7224, 0.0153, 0.5268], ["Al", 0.1906, 0.1499, 0.743], ["O", 0.9728, 0.389, 0.7946], ["O", 0.1889, 0.2558, 0.7847], ["O", 0.9294, 0.2482, 0.6878], ["O", 0.1644, 0.6565, 0.984], ["O", 0.6284, 0.7906, 0.5679], ["O", 0.1069, 0.0496, 0.8282], ["Zr", 0.6139, 0.6232, 0.5357], ["O", 0.5445, 0.5097, 0.4951], ["O", 0.4354, 0.1388, 0.6648], ["O", 0.8257, 0.7701, 0.8575], ["O", 0.2052, 0.4152, 0.652], ["O", 0.9782, 0.5785, 0.9218], ["O", 0.1363, 0.0622, 0.9866], ["Zr", 0.823, 0.6355, 0.902], ["O", 0.9075, 0.0938, 0.576], ["O", 0.909, 0.3821, 0.9801], ["O", 0.2687, 0.2064, 0.6178], ["O", 0.8551, 0.711, 0.6369], ["Al", 0.7483, 0.1728, 0.8255], ["O", 0.3882, 0.0117, 0.851], ["O", 0.4962, 0.7461, 0.8676], ["O", 0.6219, 0.2925, 0.9501], ["O", 0.6117, 0.1402, 0.4531], ["Zr", 0.0472, 0.5526, 0.7652], ["O", 0.4185, 0.6612, 0.7953], ["O", 0.3486, 0.2843, 0.8568], ["O", 0.1933, 0.498, 0.7983], ["O", 0.6761, 0.7246, 0.4877], ["Zr", 0.3533, 0.3966, 0.9044], ["O", 0.2425, 0.8534, 0.8207], ["Zr", 0.5339, 0.5898, 0.8422], ["Zr", 0.0571, 0.2609, 0.8252], ["Al", 0.0473, 0.9669, 0.6832], ["Al", 0.2776, 0.8379, 0.5507], ["O", 0.9519, 0.8945, 0.7936], ["Zr", 0.254, 0.665, 0.823], ["Zr", 0.7743, 0.9068, 0.895], ["O", 0.8062, 0.2336, 0.4987], ["O", 0.714, 0.5377, 0.8618], ["Zr", 0.0346, 0.7212, 0.602], ["O", 0.5093, 0.437, 0.7975], ["Zr", 0.5794, 0.9516, 0.5476], ["O", 0.0485, 0.8354, 0.9581], ["O", 0.4111, 0.8705, 0.5779], ["O", 0.8799, 0.3974, 0.8781], ["O", 0.7167, 0.139, 0.6726], ["O", 0.6365, 0.619, 0.6308], ["Zr", 0.8203, 0.7491, 0.79], ["O", 0.2216, 0.2408, 0.7008], ["O", 0.1998, 0.4513, 0.9423], ["Zr", 0.2252, 0.775, 0.9342], ["O", 0.6062, 0.1477, 0.8006], ["O", 0.0678, 0.0587, 0.7328], ["O", 0.3279, 0.8913, 0.9841], ["O", 0.2047, 0.477, 0.5624], ["O", 0.0856, 0.0744, 0.6439], ["O", 0.2814, 0.8067, 0.4966], ["O", 0.8442, 0.9879, 0.9544], ["O", 0.1022, 0.7101, 0.789], ["O", 0.9927, 0.475, 0.7043], ["O", 0.2047, 0.6913, 0.8833], ["O", 0.7401, 0.5086, 0.9449], ["O", 0.1261, 0.6259, 0.4671], ["O", 0.5455, 0.9135, 0.8015], ["O", 0.4175, 0.2239, 0.9371], ["Zr", 0.0195, 0.4088, 0.9209], ["Al", 0.5007, 0.8951, 0.8547], ["Zr", 0.5966, 0.3152, 0.764], ["O", 0.1875, 0.9473, 0.9062], ["Zr", 0.5256, 0.7541, 0.62], ["O", 0.5274, 0.4428, 0.8914], ["O", 0.7438, 0.5471, 0.5616], ["O", 0.6197, 0.0674, 0.9714], ["Al", 0.7961, 0.5762, 0.6129], ["O", 0.0284, 0.3034, 0.5946], ["O", 0.9913, 0.4425, 0.4953], ["O", 0.4193, 0.2392, 0.7709]]}, "definitions": "The barrier for holes is the channel's valence edge less the insulator's, and that for electrons is the insulator's conduction edge less the channel's. By our own rule, the glass's valence edge passes over one filled level for every 20 anions, which in oxides usually puts it 0.2 to 0.7 eV under the highest, and with nitrogen can put it further. Its conduction edge passes over up to as many empty levels that are spread over fewer than ten atoms.", "run_times": ["r²SCAN and HSE06 on the channel's crystal in our DFT code (8 atoms): 44 s on 16 vCPUs (Intel Xeon).", "melt, quench and vibrations of the glass with PET-MAD, 6 runs (114 atoms): 1,701 to 1,749 s each on 4 vCPUs (AMD EPYC).", "r²SCAN relaxation of the glass in our DFT code, 6 runs (114 atoms): 88 to 669 s each on 16 vCPUs (AMD EPYC).", "levels of the glass in our DFT code, once with HSE06 and twice with dielectric-dependent PBE0, 6 runs (114 atoms): 209 to 320 s each on 16 vCPUs (AMD EPYC).", "melt and quench of the insulator on the channel with PET-MAD, 10 runs (235 atoms): 766 to 2,426 s each on 16 vCPUs (AMD EPYC, Intel Xeon).", "r²SCAN relaxation of the stack in our DFT code, 10 runs (235 atoms): 238 to 971 s each on 16 vCPUs (AMD EPYC, Intel Xeon)."]}